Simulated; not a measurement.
{"formula": "LaTiNbO6", "space_group": "Pna2_1", "property": "relaxed structure and formation energy", "method": {"name": "r²SCAN", "program": "dft", "known_error": "On oxides and halides in our tests, it missed measured formation enthalpies by 0.07 eV per atom and volumes by 1% on average. Its competing phases and elements may have used any of our builds. Put on one zero, their energies agreed within 0.13 meV per atom in nine of ten, but about one magnetic run in fifty ended in another state."}, "notes": ["A learned potential took the relaxation's first steps, and DFT finished it. No distortion of lower symmetry was looked for, except any that an order of spins or orbitals brings, so the crystal may be unstable against one.", "The hull is built from a list of measured and predicted phases of these elements, in the same method. Most of those were relaxed by a learned potential and then loosely by DFT, which in a few left the potential's cell as it was.", "In our tests the cohesive energies of 22 transition metals missed by 0.4 eV per atom on average, and a compound carries its elements' errors in proportion.", "A label such as O1 counts that element's sites, in the structure's order.", "The relaxed crystal is itself among the listed phases, one from the Materials Project.", "In a wide-gap oxide of Ti, V, Nb, Ta, Mo or W, the gap in r²SCAN is typically 0 to 15% below the measured edge of absorption, by our tests."], "structure": {"cell": {"a": 10.986, "b": 5.453, "c": 7.567}, "sites": [["La", "4a", 0.0407, 0.0421, 0], ["Ti", "4a", 0.141, 0.5328, 0.2619], ["Nb", "4a", 0.1476, 0.5346, 0.7484], ["O", "4a", 0.0267, 0.2734, 0.7136], ["O", "4a", 0.0275, 0.2716, 0.2847], ["O", "4a", 0.1244, 0.6482, 0.4966], ["O", "4a", 0.1442, 0.4599, -0.0014], ["O", "4a", 0.2091, 0.8662, 0.194], ["O", "4a", 0.212, 0.8715, 0.8015]], "relaxed_in": "r²SCAN", "before_relaxation": {"source": "a calculated one from the Materials Project", "space_group": "Pna2_1", "cell": {"a": 11.162, "b": 5.482, "c": 7.648}, "sites": [["La", "4a", 0.0408, 0.0443, 0], ["Ti", "4a", 0.1422, 0.5304, 0.2571], ["Nb", "4a", 0.1463, 0.5356, 0.7441], ["O", "4a", 0.0272, 0.2684, 0.7159], ["O", "4a", 0.0294, 0.2687, 0.2834], ["O", "4a", 0.1229, 0.6489, 0.4969], ["O", "4a", 0.1425, 0.4632, 0.0014], ["O", "4a", 0.2085, 0.8697, 0.1962], ["O", "4a", 0.2107, 0.8775, 0.8017]]}}, "values": {"formation_energy_eV_per_atom": -3.395, "energy_above_hull_meV_per_atom": 0, "cohesive_energy_eV_per_atom": 6.96, "band_gap_eV": 3.37, "gap_is_direct": true, "least_direct_gap_eV": 3.37, "density_g_per_cm3": 5.5, "volume_Å3_per_atom": 12.59, "magnetic_order": "none", "dimensions_of_bonding": 3, "is_polar": true, "nearest_neighbours_Å": {"Ti–O": 1.86, "Nb–O": 1.87, "La–O": 2.47}, "neighbours": {"La": "8 O at 2.47 to 2.58 Å [1 more O at 3.37 Å]", "Ti": "6 O at 1.86 to 2.15 Å [TiO₆ octahedron, uneven bonds, angles 80 to 102°]", "Nb": "6 O at 1.87 to 2.21 Å [NbO₆ octahedron, uneven bonds, angles 77 to 101°]", "O1": "1 Nb at 1.96 Å, 1 Ti at 2.15 Å (Nb–O–Ti 102°) and 2 La at 2.47 and 2.51 Å", "O2": "1 Ti at 1.90 Å, 1 Nb at 2.21 Å (Ti–O–Nb 102°) and 2 La at 2.48 and 2.50 Å", "O3, O4, O5 and O6": "1 Ti at 1.86 to 2.03 Å, 1 Nb at 1.87 to 2.02 Å (Ti–O–Nb 134 to 157°) and 1 La at 2.48 to 2.58 Å"}, "shortest_distances_of_other_pairs_Å": {"Ti–Nb": 3.19, "La–Nb": 3.5, "La–Ti": 3.51, "La–La": 3.91}, "lowest_mixture_of_other_formulas": [{"formula": "LaNbO4", "space_group": "C2/c", "share_of_atoms": 0.667, "formation_energy_eV_per_atom": -3.424, "structure_is_from": "the Materials Project"}, {"formula": "TiO2", "space_group": "I4_1/amd", "share_of_atoms": 0.333, "formation_energy_eV_per_atom": -3.326, "structure_is_from": "the Materials Project"}], "energy_above_that_mixture_meV_per_atom": -3}, "notes_on_the_results": {"notes": ["Through its 8 O, La shares edges with 2 La, 3 Ti and 3 Nb, and corners with 2 Ti and 2 Nb. Through its 6 O, Ti shares edges with 3 La and 1 Nb, and corners with 2 La and 4 Nb. Through its 6 O, Nb shares edges with 3 La and 1 Ti, and corners with 2 La and 4 Ti.", "The formation energy is relative to double hcp La, ω-Ti (lower in r²SCAN than its usual form), bcc Nb and O₂ molecules.", "The TiO₂ in the mixture lies 14 meV per atom below its usual form, which is in space group P4_2/mnm (COD 9001681).", "Another structure of this formula, one from the Materials Project in space group C2, lies 14 meV per atom above the crystal.", "No moments survive from a start with parallel spins.", "The band gap is direct, at a point near k = (0, 0.13, 0). The conduction bands are as low at Γ, to within 0.01 eV. Here k is in the reciprocal axes of the conventional cell."]}, "run_times": {"relaxation_and_ground_state": ["The learned potential PET-MAD, first guess at the structure, which DFT may not use (36 atoms): 13 s on 4 vCPUs (AMD EPYC).", "r²SCAN single point, 2 runs (36 atoms): 13 s (24 k-points, spin-polarised) and 24 s (96 k-points) on 16 vCPUs (AMD EPYC).", "r²SCAN relaxation (36 atoms, 24 k-points, 8 steps): 25 s on 16 vCPUs (AMD EPYC).", "r²SCAN single point with band energies, 2 runs (36 atoms, 24 k-points): 27 s (bands at 57 k-points) and 33 s (bands at 24 k-points) on 16 vCPUs.", "r²SCAN single point with band energies (36 atoms, 24 k-points, bands at 7 k-points): 35 s on 4 vCPUs (AMD EPYC).", "Together these used 36 vCPU-minutes."]}}